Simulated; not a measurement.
{"series": "Ir(hfac)(CO)2* + O* → Ir(hfac)(CO)* + CO2* (hfac is hexafluoroacetylacetonate, C5HO2F6), on the clean faces of conductors", "what_changes": "the face", "about": "These values are gathered from the members' own records, and the series may have further members that aren't given here. A pair of members is compared in the methods that have both. The methods disagree on it if two put it in opposite orders, each by more than any stated margin, and it's otherwise too close to tell if one is within that margin. Signs are counted likewise. A percentage is null where the mean size is within the margin. Agreement between methods doesn't show that they're right.", "quantities": [{"quantity": "the reaction's energy, in eV", "methods_and_checks": ["Plane-wave PAW DFT. rev-vdW-DF2 made the structures and vibrations, from starts that learned potentials proposed, and r²SCAN+rVV10, optB88-vdW and RPBE are single points on those structures. optB88-vdW is close kin to rev-vdW-DF2, so their agreement shows little, and RPBE has no dispersion, so it binds large fragments too weakly. A star marks what is adsorbed. Each fragment is alone in its cell on a clean face, where a film that grows is crowded and rough. Energies are electronic, with no zero-point energy unless they say so. Against 9 binding energies of H, O and small molecules on Ru, Rh and Ir, derived from measurements, the mean absolute error was 0.33 eV (29% of the mean size) in rev-vdW-DF2, 0.49 (43%) in r²SCAN+rVV10, 0.33 (29%) in optB88-vdW and 0.29 (25%) in RPBE. In rev-vdW-DF2, all of them were too strong. RPBE's error is mostly that of NH₃ and two alkanes, which it binds too weakly or not at all. In rev-vdW-DF2, 7 differences between them of over 0.2 eV (0.61 on average) were 25% off, and 100% had the right sign. So rev-vdW-DF2 missed our pass mark (0.2 eV and 25%, with differences under 50% off and 85% right in sign). Trends between faces are barely tested. No measured case had a halogen, a precursor or a large ligand, or was on Mo or a compound. In all 26 whole reactions that were checked against tabulated enthalpies (of metal halides, carbonyls and RuO₄), all four methods put the way from the gaseous precursor to the film too far uphill, by a mean 1.6 to 1.9 eV a molecule (47% to 57% of the mean size). Their spread doesn't show this error, and how it's shared among the steps is unknown."], "members": [{"member": "Ir(100)", "note": "Ir(hfac)(CO)* is 0.28 eV higher in rev-vdW-DF2 in the lowest pose found with no bond past the usual limit.", "r²SCAN+rVV10": -0.15, "optB88-vdW": 0.17, "RPBE": 0.34}, {"member": "Ir(111)", "rev-vdW-DF2": 0.63, "r²SCAN+rVV10": 0.77, "optB88-vdW": 0.55}, {"member": "Ir(211)", "rev-vdW-DF2": 0.5, "r²SCAN+rVV10": 0.53, "optB88-vdW": 0.54, "RPBE": 0.5}]}, {"quantity": "the barrier, as the rise from the reactants to the highest of them, the top and the products, in eV", "methods_and_checks": ["Plane-wave PAW DFT. rev-vdW-DF2 made the structures and vibrations, from starts that learned potentials proposed, and r²SCAN+rVV10, optB88-vdW and RPBE are single points on those structures. optB88-vdW is close kin to rev-vdW-DF2, so their agreement shows little, and RPBE has no dispersion, so it binds large fragments too weakly. A star marks what is adsorbed. Each fragment is alone in its cell on a clean face, where a film that grows is crowded and rough. Energies are electronic, with no zero-point energy unless they say so. Against 15 barriers of small molecules on Ru, Rh, Ir and NiAl, derived from measurements (three are those of functionals that match molecular beams, one of them RPBE), the mean absolute error was 0.41 eV (46% of the mean size) in rev-vdW-DF2, 0.50 (55%) in r²SCAN+rVV10, 0.35 (39%) in optB88-vdW and 0.16 (18%) in RPBE. On average rev-vdW-DF2 put the 7 from the gas 0.56 eV (77%) too low, the 5 splittings on the surface 0.29 eV (31%) too low and the 3 recombinations 0.28 eV (22%) too high. In rev-vdW-DF2, 29 differences between them of over 0.2 eV (0.87 on average) were 58% off, and 86% had the right sign. So rev-vdW-DF2 missed our pass mark (0.2 eV and 25%, with differences under 50% off and 85% right in sign). RPBE met it. Trends between faces are barely tested. No measured case had a halogen, a precursor or a large ligand, or was on Mo or a silicide. In all 26 whole reactions that were checked against tabulated enthalpies (of metal halides, carbonyls and RuO₄), all four methods put the way from the gaseous precursor to the film too far uphill, by a mean 1.6 to 1.9 eV a molecule (47% to 57% of the mean size). Their spread doesn't show this error, and how it's shared among the steps is unknown."], "members": [{"member": "Ir(111)", "r²SCAN+rVV10": 1.59, "optB88-vdW": 1.52, "RPBE": 1.55}, {"member": "Ir(211)", "note": "On the lowest proposed path DFT couldn't converge this step's saddle, so the barrier is only an estimate, which may be too high or too low.", "rev-vdW-DF2": 1.86, "r²SCAN+rVV10": 1.93, "optB88-vdW": 1.85, "RPBE": 1.91}]}]}